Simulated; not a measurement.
{"formula": "BaNb2O6", "space_group": "Pbam", "property": "core-level shift in X-ray photoemission", "of": {"line": "Ba 3d", "reference": "barium, in space group 229"}, "method": {"name": "r²SCAN without spin–orbit coupling, with a core electron taken out of one atom in a supercell of 72 atoms, and the valence electrons relaxed (ΔSCF). Our own script subtracts the reference crystal's result", "program": "VASP 6.6.1, with our DFT code and pydefect 0.10.1 for a charged supercell's images", "known_error": "In our tests on 16 lines of oxides with a gap, 11 shifts were 0.4 to 1.5 eV above the measured ones, by 1.1 on average, and the others, which were Ti's and those of the narrow-gap Bi₂O₂Se, were up to 0.8 below them."}, "notes": ["The hole leaves the supercell charged. The screening part includes a correction of +0.42 eV for its periodic images, with the electrons' permittivity of 4.3 to 5.6 that our DFT code gives in r²SCAN.", "Counted from the valence band's top, as the known error's measurements of such crystals are too, a shift tells as much of that top as of the atom's charge. Counted from the Fermi level, as most spectra are, the line would lie higher by up to that top's real distance from the conduction band. The top is r²SCAN's, whose error differs between kinds of state, so a small shift between two crystals with unlike tops may be the functional's.", "A positive shift is a higher binding energy than the reference's. The initial-state part is from the level's depth in the ground state, and the screening part is positive where the hole is screened less well than in the reference. Satellites, vibrations and surfaces are left out.", "The level's depth is from the crystal's own cell, and the screening part from two runs of the supercell with the same settings, with the hole and without. There the hole's atom is a species of its own, and the others may have softer PAW files.", "The reference was calculated at its measured structure.", "The remaining notes are on the crystal's structure and ground state.", "A measured crystal that otherwise matches it is reported with a distortion to a lower symmetry, which the calculated one lacks.", "In a wide-gap oxide of Ti, V, Nb, Ta, Mo or W, the gap in r²SCAN is typically 0 to 15% below the measured edge of absorption, by our tests."], "values": {"binding_energy_from_the_valence_band_top_eV": 777.96, "binding_energy_shift_eV": -2.54, "initial_state_part_eV": -4.49, "screening_part_eV": 1.95, "counted_from": "the valence band's top", "reference_counted_from": "the Fermi level"}, "structure": {"cell": {"a": 6.13, "b": 10.47, "c": 3.897}, "sites": [["Ba", "2a", 0, 0, 0], ["Nb", "4h", 0.0447, 0.3483, 0.5], ["O", "4g", 0.0925, 0.3483, 0], ["O", "4h", 0.1136, 0.8048, 0.5], ["O", "4h", 0.1955, 0.5397, 0.5]], "relaxed_in": "r²SCAN", "starting_structure": "a measured one from the Crystallography Open Database"}, "ground_state": {"method": "r²SCAN", "program": "our DFT code", "energy_above_hull_meV_per_atom": 0, "magnetic_order": "none"}, "notes_on_the_results": {"notes": ["The remaining notes are on the crystal's structure and ground state.", "The crystal's relaxation began in space group P2_1/c with 18 atoms in the primitive cell, and ended within 0.03 Å of the higher symmetry of space group Pbam."]}, "run_times": {"this_property": ["Our DFT code, r²SCAN DFPT permittivity and Born charges with their ground state (18 atoms, 36 k-points, 36-point k-mesh for the density and further k-points of its own for the field's response): 19 s on 16 vCPUs (AMD EPYC).", "pydefect, image-charge correction: 2 s on 4 vCPUs (Intel Xeon).", "Its runs, timed or not, include those on its reference."]}}